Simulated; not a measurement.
{"formula": "Pt5Ge2", "space_group": "C2/c", "property": "electric field gradients and quadrupole couplings", "method": {"name": "r²SCAN", "program": "dft", "known_error": "These runs use's own PAW data, which differ from the ground state's."}, "notes": ["The gradients are for atoms at rest. Vzz is the tensor's principal value of largest size. A coupling is the size of eQVzz/h, for the isotope's tabulated quadrupole moment Q (Stone, IAEA, INDC(NDS)-0833, 2021). A site's number counts its element's sites in the structure's order.", "Spin–orbit coupling is left out, which can move the gradients at and beside Pt. In our tests it moved some heavy elements' by next to nothing, and Bi's in Bi₂Se₃ by over half."], "caution": "Some of these results are doubtful; see the notes after them.", "structure": {"cell": {"a": 12.656, "b": 6.115, "c": 5.762, "beta": 93.73}, "sites": [["Pt", "4e", 0, 0.0429, 0.25], ["Pt", "8f", 0.119, 0.3029, 0.9602], ["Pt", "8f", 0.2251, 0.0754, 0.3358], ["Ge", "8f", 0.0882, 0.3044, 0.5293]], "relaxed_in": "r²SCAN", "starting_structure": "a calculated one from the Alexandria database"}, "values": {"sites": {"Pt1": {"Vzz_1e21_V_per_m2": -5.8, "asymmetry": 0.33, "Vzz_axis": "at 60° to its shortest bond (to Ge)"}, "Pt2": {"Vzz_1e21_V_per_m2": -10.4, "asymmetry": 0.32, "Vzz_axis": "at 48° to its shortest bond (to Ge)"}, "Pt3": {"Vzz_1e21_V_per_m2": 6.01, "asymmetry": 0.07, "Vzz_axis": "at 27° to its shortest bond (to Ge)"}, "Ge": {"Vzz_1e21_V_per_m2": -8.18, "asymmetry": 0.28, "isotope": "73Ge", "quadrupole_coupling_size_MHz": 38.8, "highest_NQR_line_MHz": 6.42}}}, "ground_state": {"method": "r²SCAN", "program": "dft", "energy_above_hull_meV_per_atom": 92, "magnetic_order": "none"}, "notes_on_the_results": {"notes": ["By Löwdin's projections in the DFT code, Pt1's d orbitals hold 9.02 electrons, and dxy + dx²−y² − (dxz + dyz)/2 − dz² is −0.02, with z along the axis of Vzz; Pt2's d orbitals hold 9.01 electrons, and dxy + dx²−y² − (dxz + dyz)/2 − dz² is +0.01, with z along the axis of Vzz; Pt3's d orbitals hold 9.06 electrons, and dxy + dx²−y² − (dxz + dyz)/2 − dz² is −0.02, with z along the axis of Vzz. These counts move charge from anions to cations, so they compare only between sites with like neighbours, and to about 0.03 electron. A positive imbalance makes Vzz more positive, but uneven p orbitals, which aren't counted, often outweigh it.", "The gradient at Pt1, Pt2 and Pt3 is what is left of large parts that cancel.", "At Ge, a coarser mesh of k-points may change the gradient by up to a quarter, or by 0.04 × 10²¹ V/m² where it is small.", "We haven't compared a gradient at Pt1, Pt2 and Pt3 with measurement, so the known error doesn't cover it.", "The remaining notes are on the crystal's structure and ground state.", "Another structure of this formula, one from OQMD in space group C2/c too but with its atoms arranged differently, lies 88 meV per atom below the crystal."]}, "run_times": {"this_property": ["r²SCAN single point with electric field gradients (14 atoms, 864 k-points): 48 s on 16 vCPUs (Intel Xeon).", "r²SCAN single point with electric field gradients on a coarser k-mesh as a check (14 atoms, 384 k-points): 2.7 min on 4 vCPUs (Intel Xeon).", "r²SCAN single point (14 atoms, 384 k-points): 28 s on 16 vCPUs (Intel Xeon).", "Together these used 31 vCPU-minutes."]}}